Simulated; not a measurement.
{"formula": "HfTiO4", "space_group": "I-4m2", "property": "electronic permittivity and Born charges", "method": {"name": "HSE06 perturbation theory, with the ions held, on the structure from r²SCAN", "program": "dft", "known_error": "In our tests of HSE06 on 19 crystals without moments, the electronic permittivity was typically 2% from the measured one, and at worst 35% too low."}, "notes": ["The indices and the reflectance, at normal incidence, hold well below the gap and above the vibrations, and the polarisability is by Clausius and Mossotti's relation. A single permittivity is a mean over directions, and the single index and the reflectance follow from the mean electronic permittivity. The principal indices are listed lowest first, and the birefringence is their spread.", "Tensors have x along a and y in the plane of a and b, and a Born tensor is that of the atom at its site's listed position, with a row for each direction of the field. An element's sites are numbered in the structure's order.", "The values leave out spin–orbit coupling.", "The remaining notes are on the crystal's structure and ground state.", "The gap in r²SCAN is typically 20 to 30% too narrow, by our tests."], "caution": "Some of these results are doubtful; see the notes after them.", "values": {"electronic_permittivity": 4.48, "refractive_index": 2.12, "principal_refractive_indices": [2.055, 2.146, 2.146], "birefringence": 0.091, "reflectance_below_the_gap": 0.128, "electronic_polarisability_Å3_per_formula_unit": 9.77, "electronic_permittivity_tensor": [[4.61, 0, 0], [0, 4.61, 0], [0, 0, 4.23]], "born_charges_e": [{"site": "Hf", "mean": 5.03, "tensor": [[4.98, 0, 0], [0, 4.98, 0], [0, 0, 5.14]]}, {"site": "Ti", "mean": 6.06, "tensor": [[6.49, 0, 0], [0, 6.49, 0], [0, 0, 5.18]]}, {"site": "O1", "mean": -2.91, "tensor": [[-1.17, 0, 0], [0, -5.23, 0], [0, 0, -2.32]]}, {"site": "O2", "mean": -2.64, "tensor": [[-1.03, 0, 0], [0, -4.03, 0], [0, 0, -2.84]]}]}, "measured": ["Measured on HfTiO4 (orthorhombic, Pbcn): refractive index 2.2 (film, at 550 nm, annealed, XPS Hf:Ti 0.38:0.62)."], "structure": {"cell": {"a": 3.889, "c": 10.081}, "sites": [["Hf", "2a", 0, 0, 0], ["Ti", "2c", 0, 0.5, 0.25], ["O", "4e", 0, 0, 0.2131], ["O", "4f", 0, 0.5, 0.0546]], "relaxed_in": "r²SCAN", "starting_structure": "a calculated one from the Open Quantum Materials Database"}, "ground_state": {"method": "r²SCAN", "program": "dft", "energy_above_hull_meV_per_atom": 46, "magnetic_order": "none"}, "notes_on_the_results": {"notes": ["The structure's stability wasn't tested in HSE06. In r²SCAN a vibration at Γ is imaginary, at 131i cm⁻¹.", "The remaining notes are on the crystal's structure and ground state.", "Another structure of this formula, one from the Materials Project in space group P1, lies 17 meV per atom below the crystal."]}, "run_times": {"this_property": ["HSE06 single point (6 atoms, 75 k-points): 13 s on 16 vCPUs (AMD EPYC).", "HSE06 DFPT permittivity and Born charges with their ground state (6 atoms, 75 k-points, 144-point k-mesh for the field's response in a reduced basis, 840-point k-mesh for the sum of the electric susceptibility, 3×3×3 k-mesh for the exact exchange in that response): 9.3 min on 16 vCPUs (AMD EPYC).", "Together these used 2.5 vCPU-hours."]}}